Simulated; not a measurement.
{"formula": "Ba3CeCrS6", "space_group": "R-3c", "property": "electric field gradients and quadrupole couplings", "method": {"name": "r²SCAN+rVV10", "program": "dft", "known_error": "In our tests on 74 crystals, none a known magnet or with a U, 83 quadrupole couplings lay typically 10% from the measured ones, but small ones can be far off, and in four salts with nearly degenerate d orbitals Fe's Mössbauer splittings were mostly 1.6 to 3 times too large."}, "notes": ["The gradients are for atoms at rest. Vzz is the tensor's principal value of largest size. A coupling is the size of eQVzz/h, for the isotope's tabulated quadrupole moment Q (Stone, IAEA, INDC(NDS)-0833, 2021).", "Spin–orbit coupling is left out, which can move the gradients at and beside Ce. In our tests it moved some heavy elements' by next to nothing, and Bi's in Bi₂Se₃ by over half.", "The remaining notes are on the crystal's structure and ground state.", "r²SCAN leaves the 4f electron of trivalent Ce at the Fermi level, which can make an insulator a metal. A partly filled 4f shell has several states in r²SCAN, and a calculation can end in one that is up to 0.1 eV per atom above the lowest.", "Beside the open 4f shell of trivalent Ce, Eu or Yb, the gap in r²SCAN+rVV10 usually opens at the 4f levels, and was 4 to 8 times too narrow in our tests on five oxides.", "r²SCAN+rVV10 can choose the wrong magnetic order, or give one to a crystal that really has none."], "caution": "Some of these results are doubtful; see the notes after them.", "structure": {"cell": {"a": 11.965, "c": 13.836}, "sites": [["Ba", "18e", 0.3737, 0, 0.25], ["Ce", "6a", 0, 0, 0.25], ["Cr", "6b", 0, 0, 0], ["S", "36f", 0.0233, 0.1773, 0.3933]], "relaxed_in": "r²SCAN+rVV10", "starting_structure": "a guess, made by putting other elements into another crystal's structure, and relaxing or resizing it with learned potentials"}, "values": {"sites": {"Ba": {"Vzz_1e21_V_per_m2": -6.32, "asymmetry": 0.94, "isotope": "137Ba", "quadrupole_coupling_size_MHz": 36.1, "highest_NQR_line_MHz": 20.5}, "Ce": {"Vzz_1e21_V_per_m2": null}, "Cr": {"Vzz_1e21_V_per_m2": -0.57, "asymmetry": 0.0, "isotope": "53Cr", "quadrupole_coupling_size_MHz": 2.08, "highest_NQR_line_MHz": 1.04}, "S": {"Vzz_1e21_V_per_m2": 5.43, "asymmetry": 0.22, "Vzz_axis": "towards a neighbouring Cr", "isotope": "33S", "quadrupole_coupling_size_MHz": 9.11, "highest_NQR_line_MHz": 4.59}}}, "ground_state": {"method": "r²SCAN+rVV10", "program": "dft", "energy_above_hull_meV_per_atom": 0, "magnetic_order": "ferrimagnetic", "kind_of_order_is_decided_in_this_method": false}, "notes_on_the_results": {"notes": ["In 10²¹ V/m², Vzz comes out as −17.1 (asymmetry 0.00) at Ce. That isn't given as a value, since the f shell may be partly filled, and this calculation can't be relied on for which of its orbitals are filled.", "By Löwdin's projections, S's p orbital along the axis of Vzz holds 1.52 electrons, and the two across it 1.62 each on average. These counts move charge from anions to cations, so they compare only between sites with like neighbours, and to about 0.03 electron. In our tests an imbalance of under 0.2 electron followed the gradient poorly.", "The gradients are those of the magnetic state, whose order, uneven filling of the orbitals or slight distortion can give a site a gradient or an asymmetry that the structure's symmetry forbids. Where it makes a site's atoms differ, the largest is given. Vzz runs from −0.57 to −0.35 at Cr. An NQR line leaves out the hyperfine field of that order, which would split it.", "Where the asymmetry is near 1, Vzz's sign and axis say little.", "The remaining notes are on the crystal's structure and ground state.", "The magnetic order is undecided, since the lowest states are too close to rank with confidence.", "The gap depends on the order: in r²SCAN+rVV10 and on the same k-points, another state, with opposed spins and no net moment, has a gap that is 0.08 eV wider."]}, "run_times": {"this_property": ["r²SCAN+rVV10 single point with electric field gradients (22 atoms, 108 k-points, spin-polarised): 2.4 min on 16 vCPUs (Intel Xeon).", "r²SCAN+rVV10 single point (22 atoms, 108 k-points, spin-polarised): 2.3 min on 16 vCPUs (Intel Xeon).", "Together these used 75 vCPU-minutes."]}}